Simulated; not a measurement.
{"formula": "LaF3", "space_group": "Pmmn", "property": "elastic stiffness", "method": {"name": "r²SCAN, from the stresses under strains of about 1% with the atoms relaxed, at 0 K", "program": "dft", "known_error": "In our tests of r²SCAN on semiconductors and insulators without moments, the bulk modulus was typically 6% from the measured one (167 crystals), and the shear modulus 4%, mostly too high (57)."}, "notes": ["The constants are the independent ones, in Voigt's notation, with x along a and y in the plane of a and b.", "The first three moduli are a polycrystal's, as Hill's means of Reuss's and Voigt's bounds, and they give the sound speeds and the Debye temperature. The hydrostatic bulk modulus is a single crystal's, in the limit of zero pressure. The minimum conductivity is Cahill's estimate of what vibrations alone would carry in the same solid fully disordered, at high temperature, and isn't the crystal's.", "An elastically stable crystal can still have unstable vibrations.", "The remaining notes are on the crystal's structure and ground state.", "The gap of a halide in r²SCAN is typically 25 to 35% too narrow, by our tests."], "caution": "Some of these results are doubtful; see the notes after them.", "values": {"bulk_modulus_GPa": 81.3, "shear_modulus_GPa": 31.2, "young_modulus_GPa": 82.9, "poisson_ratio": 0.33, "elastically_stable": true, "elastic_constants_GPa": {"C11": 243, "C12": 108, "C13": 85.5, "C22": 166, "C23": 82.9, "C33": 61.1, "C44": 61.8, "C55": 22.5, "C66": 66.8}, "density_g_per_cm3": 6.42, "hydrostatic_bulk_modulus_GPa": 49.0, "bulk_modulus_bounds_GPa": [49.0, 114], "shear_modulus_bounds_GPa": [19.2, 43.1], "universal_anisotropy_index": 7.5, "bulk_over_shear_modulus": 2.61, "young_moduli_along_x_y_z_GPa": [122, 52.8, 13.9], "linear_compressibilities_along_x_y_z_per_TPa": [-3.7, -7.23, 31.4], "longitudinal_sound_speed_km_per_s": 4.37, "transverse_sound_speed_km_per_s": 2.2, "mean_sound_speed_km_per_s": 2.47, "debye_temperature_K": 315, "minimum_lattice_thermal_conductivity_W_per_m_K": 0.9}, "measured": ["Measured on LaF3 (hexagonal, P-3c1): Debye temperature 392 K.", "Measured on LaF3 (P-3c1): Poisson's ratio 0.32.", "Measured on LaF3 (P-3c1): Young's modulus 120 GPa.", "Measured on LaF3 (tysonite, P-3c1): bulk modulus 104.9 GPa.", "Measured on LaF3 (phase not stated): bulk modulus 160.5 GPa (high-pressure phase).", "Measured on LaF3 (P-3c1): bulk modulus 100 GPa.", "Measured on LaF3 (hexagonal, P-3c1): density 5.94 g/cm³.", "Measured on LaF3 (P-3c1): density 5.936 g/cm³.", "Measured on LaF3 (hexagonal, P-3c1): density 5.9 g/cm³ (298 K).", "Measured on LaF3 (P-3c1): shear modulus 46 GPa."], "structure": {"origin_choice": 2, "cell": {"a": 4.149, "b": 5.262, "c": 4.642}, "sites": [["La", "2a", 0.25, 0.25, 0.224], ["F", "2b", 0.25, 0.75, 0.116], ["F", "4e", 0.25, 0.0031, 0.6715]], "relaxed_in": "r²SCAN", "starting_structure": "a calculated one from the Materials Project"}, "ground_state": {"method": "r²SCAN", "program": "dft", "energy_above_hull_meV_per_atom": 95, "magnetic_order": "none"}, "notes_on_the_results": {"notes": ["The crystal is so anisotropic that its polycrystal's moduli are only a rough guide.", "The remaining notes are on the crystal's structure and ground state.", "The crystal lies 95 meV per atom above another structure of this formula, a measured one (COD 9017319) in space group P-3c1."]}, "run_times": {"this_property": ["r²SCAN relaxation in a fixed cell for the elastic constants, 3 runs (8 atoms, 180 k-points): from 7 s (3 steps) to 9 s (4 steps) on 16 vCPUs (AMD EPYC), summing to 24 s.", "r²SCAN relaxation in a fixed cell for the elastic constants, 4 runs (8 atoms, 180 k-points): from 8 s (1 step) to 17 s (5 steps) on 4 vCPUs (AMD EPYC), summing to 55 s.", "Together these used 10 vCPU-minutes."]}}